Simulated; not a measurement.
{"formula": "Cs7Co4F15", "space_group": "P2_1/c", "property": "effective masses", "method": {"name": "r²SCAN+U without spin–orbit coupling or phonons, as the bare bands' conductivity masses, averaged over each edge's carriers at 300 K", "program": "The DFT code and BoltzTraP2 26.3.1"}, "notes": ["A carrier's mass is the harmonic mean over directions.", "The distance to the next band is the least at one k-point, among the states within 0.1 eV of the edge.", "The moments are held in their order, which a real crystal may have lost at 300 K. Another order, even of nearly the same energy, can halve or double a heavy mass.", "Values are capped at 50 mₑ. A heavier mass is only rough, and the interpolation's noise can make it far too light.", "These masses can depend strongly on the U, and with the same U two codes differed by a quarter in one of our tests. Real carriers in such a crystal may hop as small polarons, which are left out.", "The remaining notes are on the crystal's structure and ground state.", "In our tests on five chlorides and bromides, the gap in r²SCAN with a U was up to 1.5 eV too narrow. We have tested no fluoride, whose gap may be several eV too narrow.", "r²SCAN+U can choose the wrong magnetic order, or give one to a crystal that really has none."], "caution": "Some of these results are doubtful; see the notes after them.", "structure": {"cell": {"a": 7.899, "b": 10.956, "c": 11.605, "beta": 92.88}, "sites": [["Cs", "2a", 0, 0, 0], ["Cs", "4e", 0.1604, 0.1539, 0.3042], ["Cs", "4e", 0.33, 0.0037, 0.6661], ["Cs", "4e", 0.4975, 0.181, 0.0293], ["Co", "4e", 0.0764, 0.6632, 0.9283], ["Co", "4e", 0.2612, 0.6722, 0.727], ["F", "2c", 0, 0, 0.5], ["F", "4e", 0.0199, 0.6022, 0.7589], ["F", "4e", 0.1507, 0.2357, 0.5567], ["F", "4e", 0.1664, 0.7354, 0.0827], ["F", "4e", 0.1723, 0.6898, 0.3348], ["F", "4e", 0.3123, 0.5921, 0.8959], ["F", "4e", 0.3314, 0.5239, 0.6435], ["F", "4e", 0.4898, 0.7476, 0.7232]], "relaxed_in": "r²SCAN+U (U = 2.3 eV on Co)", "starting_structure": "a calculated one from the Materials Project"}, "values": {"electron_mass_mₑ": "over 50", "electron_masses_by_direction_mₑ": {"along b": "over 50", "along a": "over 50", "normal to the ab plane": "over 50"}, "electron_density_of_states_mass_mₑ": 26, "effective_density_of_conduction_states_at_300_K_per_cm3": 3.2e+21, "conduction_bottom_at": "Γ", "distance_to_the_next_conduction_band_of_its_spin_eV": 0.0, "hole_mass_mₑ": "over 50", "hole_masses_by_direction_mₑ": {"along b": "over 50", "along a": "over 50", "normal to the ab plane": "over 50"}, "hole_density_of_states_mass_mₑ": 26, "effective_density_of_valence_states_at_300_K_per_cm3": 3.4e+21, "valence_top_at": "Γ", "distance_to_the_next_valence_band_of_its_spin_eV": 0.0}, "ground_state": {"method": "r²SCAN+U", "program": "dft", "energy_above_hull_meV_per_atom": 0, "magnetic_order": "antiferromagnetic"}, "notes_on_the_results": {"notes": ["Electrons, whose edge lies at Γ: 540 mₑ along b, over 10000 along a and over 10000 normal to the ab plane, with a harmonic mean of 1500. Their density-of-states mass, with all bands and valleys, is 25.6 mₑ. At the edge's own wavevector, the next band of its spin lies 0.01 eV higher. Among the states within 0.1 eV of the edge, that vertical distance falls to zero.", "Holes, whose edge lies at Γ: 1200 mₑ along b, 6600 along a and over 100000 normal to the ab plane, with a harmonic mean of 3000. Their density-of-states mass, with all bands and valleys, is 26.4 mₑ. At the edge's own wavevector, the next band of its spin lies 0.01 eV lower. Among the states within 0.1 eV of the edge, that vertical distance falls to zero."], "on_the_method": {"known_error": "We have no test on magnets or on bands as narrow as its electrons' and holes', whose masses depend strongly on the functional and the U, and whose real carriers often hop as small polarons."}}, "run_times": {"this_property": ["r²SCAN+U single point with band energies, 7 runs (52 atoms, 40 k-points, spin-polarised): from 2.9 min (bands at 20 k-points) to 15 min (bands at 160 k-points) on 16 vCPUs (Intel Xeon), summing to 62 min.", "BoltzTraP2, band interpolation and Boltzmann transport (52 atoms, 24 bands, 20 irreducible k-points): 4 s on 4 vCPUs (AMD EPYC).", "Together these used 16 vCPU-hours."]}}